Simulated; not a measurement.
{"formula": "Bi2ScRhO6", "space_group": "P2_1/c", "property": "refractive index and optical absorption", "method": {"name": "r²SCAN by independent particles, moved to HSE06's gap, without excitons, local fields, phonons or spin–orbit coupling", "program": "dft", "known_error": "In our tests on 54 crystals with direct gaps over 1.2 eV, it missed the refractive index measured below the gap by 3% on average, while Abbe numbers were about a quarter too high, and absorption near the edge was often only half the measured."}, "notes": ["If p, d or f levels of Bi form a band edge, spin–orbit coupling mixes them, which can brighten a weak or forbidden transition, though not one that parity forbids, and can shrink the spread between polarisations.", "If this gap lies between the filled and the empty d levels of Rh, excitations within that shell can absorb light far below it.", "The onsets share the error of HSE06's gap. In our tests on 13 compounds of Ru, Rh or Os without moments, to which it gave under 2.3 eV, HSE06's gap was always wider than the measured one, by 0.35 eV on average.", "The remaining notes are on the crystal's structure and ground state.", "In our tests on compounds of Rh, Ir, Pd, Pt or Au with oxygen or a halogen, the gap in r²SCAN was typically 30 to 50% narrower than HSE06's, which may itself be too wide.", "With spin–orbit coupling a gap in r²SCAN is usually too narrow, so it needn't be nearer the real one than the gap without."], "caution": "Some of these results are doubtful; see the notes after them.", "structure": {"cell": {"a": 5.473, "b": 5.806, "c": 9.546, "beta": 124.01}, "sites": [["Bi", "4e", 0.2578, 0.0514, 0.7464], ["Sc", "2a", 0, 0, 0], ["Rh", "2d", 0.5, 0, 0.5], ["O", "4e", 0.1436, 0.0325, 0.2549], ["O", "4e", 0.2288, 0.6881, 0.0447], ["O", "4e", 0.3661, 0.1963, 0.0508]], "relaxed_in": "r²SCAN", "starting_structure": "a calculated one from the Alexandria database"}, "values": {"refractive_index_at_long_wavelengths": 2.52, "electronic_permittivity": 6.34, "refractive_index_at_589_nm": 2.64, "refractive_index_at_589_nm_by_polarisation": {"along c": 2.61, "along b": 2.64, "perpendicular to the bc plane": 2.66}, "birefringence_at_long_wavelengths": 0.036, "birefringence_at_589_nm": 0.049, "abbe_number": 16, "onset_of_direct_absorption_at_1_per_μm_eV": 3.26, "onset_above_band_gap_eV": 0.47, "onset_of_direct_absorption_at_10_per_μm_eV": 3.39, "direct_absorption_at_589_nm_per_μm": 0, "efficiency_of_an_ideal_solar_cell_0.5_μm_thick_by_direct_absorption_percent": 2.1}, "ground_state": {"method": "r²SCAN", "program": "dft", "energy_above_hull_meV_per_atom": 35, "magnetic_order": "none"}, "notes_on_the_results": {"notes": ["Every transition is moved up by 1.22 eV, which makes the least direct gap 3.16 eV, as in HSE06. The band gap in HSE06 is 2.78 eV, and without phonons nothing is absorbed between the two.", "The transition across r²SCAN's least direct gap, at Γ, is forbidden or nearly so: its Kane energy 2|p|²/m is under 0.01 eV. The first transition at that point whose mean Kane energy is 1 eV or more lies 0.82 eV higher.", "Some polarisation reaches 1 per μm at 3.22 eV, and at 3.33 eV all of them do, a spread of 0.11 eV. The first polarisation lies at 57° from c and the last at 25° from c, 81° apart.", "Up to 10 eV, the mean ε₂, smoothed by 0.1 eV, has peaks of 2.7 at 3.6 eV and 11 at 7.1 eV.", "Sunlight (AM1.5G) offers 3.2 mA/cm² above the band gap of 2.78 eV, of which a film 500 nm thick on a mirror, with no reflection at its front, absorbs 0.9 by direct transitions. With only the radiative loss of a perfect absorber with that gap, a film's efficiency would be 2.1%. With so indirect a gap a real film also absorbs with a phonon's help, as silicon does, and could be far more efficient.", "Spin–orbit coupling, which is left out, narrows the least direct gap by 0.39 eV, and may move the onsets by as much. A solar cell's efficiency could be far from this one."]}, "run_times": {"this_property": ["HSE06 single point with band energies (20 atoms, 36 k-points, bands at 8 k-points): 27 s on 16 vCPUs (AMD EPYC).", "r²SCAN single point with independent-particle optics (20 atoms, 72 k-points, 36-point k-mesh for the optics, 171 bands, k·p interpolation between the k-points): 90 s on 4 vCPUs (AMD EPYC).", "r²SCAN single point with independent-particle optics (20 atoms, 72 k-points, 1 k-point for the optics, 48 empty bands): 21 s on 4 vCPUs (AMD EPYC).", "Together these used 15 vCPU-minutes."]}}